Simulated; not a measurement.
{"formula": "Cu2RhF6", "space_group": "Pnnm", "property": "phonon spectrum", "method": {"name": "harmonic phonons by finite displacements in r²SCAN", "program": "The DFT code for the forces and phonopy 4.13 for the interpolation, with our own scripts for the force constants and sums", "known_error": "In our tests on crystals that r²SCAN makes magnetic metals, the highest optical frequency at Γ, without any longitudinal shift, was typically 4% from the measured one and at worst 19% (12 crystals), but it gave a stable ferromagnet (hcp Co) a large imaginary mode in two programs."}, "notes": ["The force constants are from frozen waves at 8 distinct wavevectors, on a superlattice that is at least 9 Å across. The softest waves were calculated again with more k-points.", "The electrons are smeared by 0.15 eV, which weakens any anomaly that comes from the Fermi surface.", "On a superlattice under 10 Å across the displacements may be off by 5% or more, since it has few of the long waves on which they rest.", "The sums over the modes are given whether or not the crystal survives to each temperature, and leave out anharmonicity, thermal expansion, the electrons' part and the spins' part.", "The k-points can move a metal's low modes far: in our tests a denser mesh raised one by half in one metal, and made a large imaginary one real in another.", "The spectrum is that of this magnetic state, and weak moments that the real metal lacks could hide an instability.", "An instability that the Fermi surface causes between the calculated wavevectors could be missed, as could a weak one to a uniform strain.", "The Debye temperature is that of a Debye spectrum with the same mean frequency, and can lie far from the usual one, which rests on the sound waves.", "The dispersion's lines are in the reciprocal axes of the conventional cell, and run from Γ up to the wave that doubles the primitive cell. A point with * is interpolated, which is least sure for the lowest branches, and can make a real mode imaginary. On a superlattice under 10 Å across, a low mode with * can be off by half or more, as one was in our test of HfVGe.", "Wavevectors q are in the reciprocal axes of the conventional cell.", "The remaining notes are on the crystal's structure and ground state.", "Without a U, r²SCAN can turn an insulating oxide or halide with moments into a metal.", "r²SCAN can give a metal moments that are too large, or that the real one lacks, and can choose the wrong order."], "caution": "Some of these results are doubtful; see the notes after them.", "structure": {"cell": {"a": 4.689, "b": 5.659, "c": 8.69}, "sites": [["Cu", "4e", 0, 0, 0.1851], ["Rh", "2c", 0, 0.5, 0], ["F", "4g", 0.1758, 0.1766, 0], ["F", "8h", 0.2444, 0.6444, 0.1633]], "relaxed_in": "r²SCAN", "starting_structure": "a calculated one from the Alexandria database"}, "values": {"has_imaginary_modes": false, "highest_frequency_cm-1": 503, "optical_frequencies_at_gamma_cm-1": [48, 78, 82, 90, 99, 103, 114, 119, 121, 125, 140, 156, 161, 166, 167, 171, 182, 182, 193, 202, 210, 220, 225, 230, 239, 242, 248, 254, 269, 293, 300, 301, 303, 307, 320, 341, 353, 361, 364, 437, 441, 452, 452, 475, 476, 477, 481, 490, 494, 494, 503], "frequencies_at_zone_boundary_cm-1": {"q = (0, 0, 1/2)": [37, 37, 42, 42, 86, 86, 94, 94, 94, 94, 121, 121, 140, 140, 151, 151, 164, 164, 182, 182, 194, 194, 196, 196, 220, 220, 225, 225, 246, 246, 258, 258, 302, 302, 306, 306, 311, 311, 355, 355, 357, 357, 437, 437, 452, 452, 476, 476, 478, 478, 493, 493, 500, 500], "q = (1/2, 0, 1/2)": [46, 46, 59, 59, 93, 93, 107, 107, 109, 109, 122, 122, 128, 128, 158, 158, 168, 168, 171, 171, 173, 173, 201, 201, 207, 207, 239, 239, 245, 245, 278, 278, 290, 290, 299, 299, 316, 316, 344, 344, 369, 369, 437, 437, 455, 455, 466, 466, 485, 485, 489, 489, 503, 503], "q = (1/2, 0, 0)": [55, 55, 67, 67, 89, 89, 90, 90, 112, 112, 115, 115, 147, 147, 148, 148, 154, 154, 167, 167, 187, 187, 206, 206, 218, 218, 227, 227, 244, 244, 276, 276, 282, 282, 307, 307, 315, 315, 349, 349, 366, 366, 435, 435, 453, 453, 469, 469, 482, 482, 497, 497, 498, 498], "q = (0, 1/2, 0)": [55, 55, 62, 62, 87, 87, 95, 95, 99, 99, 103, 103, 114, 114, 137, 137, 171, 171, 189, 189, 189, 189, 217, 217, 219, 219, 232, 232, 249, 249, 262, 262, 288, 288, 311, 311, 327, 327, 349, 349, 350, 350, 424, 424, 472, 472, 476, 476, 477, 477, 492, 492, 497, 497], "q = (0, 1/2, 1/2)": [57, 57, 74, 74, 81, 81, 90, 90, 96, 96, 103, 103, 130, 130, 137, 137, 160, 160, 182, 182, 209, 209, 211, 211, 214, 214, 224, 224, 242, 242, 260, 260, 304, 304, 310, 310, 316, 316, 350, 350, 354, 354, 424, 424, 470, 470, 474, 474, 476, 476, 494, 494, 501, 501], "q = (1/2, 1/2, 1/2)": [71, 71, 76, 76, 92, 92, 94, 94, 95, 95, 109, 109, 140, 140, 143, 143, 163, 163, 173, 173, 177, 177, 201, 201, 225, 225, 237, 237, 251, 251, 263, 263, 293, 293, 310, 310, 324, 324, 338, 338, 361, 361, 426, 426, 466, 466, 467, 467, 485, 485, 493, 493, 496, 496], "q = (1/2, 1/2, 0)": [72, 72, 78, 78, 84, 84, 84, 84, 95, 95, 118, 118, 138, 138, 141, 141, 170, 170, 172, 172, 185, 185, 209, 209, 215, 215, 234, 234, 238, 238, 266, 266, 307, 307, 307, 307, 315, 315, 341, 341, 363, 363, 426, 426, 465, 465, 465, 465, 483, 483, 497, 497, 498, 498]}, "dispersion_cm-1": {"(ζ, 0, 0)": {"ζ = 0": [0, 0, 0, 48, 78, 82, 90, 99, 103, 114, 119, 121, 125, 140, 156, 161, 166, 167, 171, 182, 182, 193, 202, 210, 220, 225, 230, 239, 242, 248, 254, 269, 293, 300, 301, 303, 307, 320, 341, 353, 361, 364, 437, 441, 452, 452, 475, 476, 477, 481, 490, 494, 494, 503], "ζ = 1/4*": [30, 33, 48, 67, 74, 88, 89, 98, 106, 116, 119, 123, 133, 139, 152, 154, 162, 163, 170, 175, 181, 187, 201, 206, 227, 227, 228, 238, 238, 239, 263, 277, 289, 293, 298, 308, 309, 319, 341, 359, 362, 363, 435, 438, 453, 453, 469, 478, 479, 481, 490, 494, 497, 502], "ζ = 1/2": [55, 55, 67, 67, 89, 89, 90, 90, 112, 112, 115, 115, 147, 147, 148, 148, 154, 154, 167, 167, 187, 187, 206, 206, 218, 218, 227, 227, 244, 244, 276, 276, 282, 282, 307, 307, 315, 315, 349, 349, 366, 366, 435, 435, 453, 453, 469, 469, 482, 482, 497, 497, 498, 498]}, "(0, ζ, 0)": {"ζ = 0": [0, 0, 0, 48, 78, 82, 90, 99, 103, 114, 119, 121, 125, 140, 156, 161, 166, 167, 171, 182, 182, 193, 202, 210, 220, 225, 230, 239, 242, 248, 254, 269, 293, 300, 301, 303, 307, 320, 341, 353, 361, 364, 437, 441, 452, 452, 475, 476, 477, 481, 490, 494, 494, 503], "ζ = 1/4*": [26, 31, 59, 63, 78, 88, 92, 92, 98, 101, 114, 117, 117, 122, 149, 156, 162, 174, 179, 184, 192, 196, 197, 213, 219, 223, 225, 234, 255, 259, 264, 264, 267, 301, 304, 313, 318, 325, 341, 352, 352, 359, 430, 430, 463, 465, 475, 477, 477, 480, 492, 492, 494, 501], "ζ = 1/2": [55, 55, 62, 62, 87, 87, 95, 95, 99, 99, 103, 103, 114, 114, 137, 137, 171, 171, 189, 189, 189, 189, 217, 217, 219, 219, 232, 232, 249, 249, 262, 262, 288, 288, 311, 311, 327, 327, 349, 349, 350, 350, 424, 424, 472, 472, 476, 476, 477, 477, 492, 492, 497, 497]}, "(0, 0, ζ)": {"ζ = 0": [0, 0, 0, 48, 78, 82, 90, 99, 103, 114, 119, 121, 125, 140, 156, 161, 166, 167, 171, 182, 182, 193, 202, 210, 220, 225, 230, 239, 242, 248, 254, 269, 293, 300, 301, 303, 307, 320, 341, 353, 361, 364, 437, 441, 452, 452, 475, 476, 477, 481, 490, 494, 494, 503], "ζ = 1/4*": [19, 20, 49, 50, 63, 78, 92, 98, 98, 119, 121, 122, 134, 139, 144, 158, 159, 178, 179, 180, 182, 193, 197, 214, 218, 223, 226, 229, 242, 252, 254, 264, 299, 300, 305, 305, 306, 316, 346, 354, 360, 362, 436, 440, 452, 452, 475, 477, 477, 478, 493, 494, 494, 502], "ζ = 1/2": [37, 37, 42, 42, 86, 86, 94, 94, 94, 94, 121, 121, 140, 140, 151, 151, 164, 164, 182, 182, 194, 194, 196, 196, 220, 220, 225, 225, 246, 246, 258, 258, 302, 302, 306, 306, 311, 311, 355, 355, 357, 357, 437, 437, 452, 452, 476, 476, 478, 478, 493, 493, 500, 500]}}, "density_of_states": {"bin_width_cm-1": 40, "percent_of_modes": [1, 7, 14, 8, 10, 12, 7, 10, 7, 2, 4, 9, 9]}, "mean_frequency_cm-1": 257, "mean_frequency_by_element_cm-1": {"Cu": 164, "Rh": 243, "F": 291}, "debye_temperature_of_the_mean_frequency_K": 494, "widest_gap_cm-1": 55, "branch_groups": [{"branches": 38, "range_cm-1": [0, 328], "kinetic_energy_percent": {"F": 61, "Cu": 30}}, {"branches": 4, "range_cm-1": [338, 369], "kinetic_energy_percent": {"F": 70, "Rh": 15, "Cu": 15}}, {"branches": 2, "range_cm-1": [424, 441], "kinetic_energy_percent": {"F": 98}}, {"branches": 10, "range_cm-1": [452, 503], "kinetic_energy_percent": {"F": 82, "Rh": 16}}], "zero_point_energy_meV_per_atom": 47.9, "vibrational_free_energy_meV_per_atom": {"50 K": 47, "100 K": 45, "200 K": 31, "298 K": 9, "600 K": -100, "1000 K": -303}, "vibrational_entropy_J_per_K_mol_atoms": {"50 K": 2.4, "100 K": 7.8, "200 K": 18.1, "298 K": 26.1, "600 K": 42.1, "1000 K": 54.5}, "isochoric_heat_capacity_J_per_K_mol_atoms": {"50 K": 4.8, "100 K": 11.1, "200 K": 18.4, "298 K": 21.4, "600 K": 24.0, "1000 K": 24.6}, "isochoric_specific_heat_at_298_K_J_per_g_K": 0.561, "mean_on_site_force_constant_N_per_m": {"Cu": 132, "Rh": 532, "F": 115}, "rms_displacement_along_one_axis_at_298_K_Å": {"Cu": 0.107, "Rh": 0.09, "F": 0.125}, "rms_displacement_along_one_axis_at_0_K_Å": {"Cu": 0.047, "Rh": 0.036, "F": 0.065}, "rms_displacement_by_axis_at_298_K_Å": {"Cu": {"a": 0.124, "b": 0.105, "c": 0.091}, "Rh": {"a": 0.103, "b": 0.084, "c": 0.081}, "F": {"a": 0.137, "b": 0.115, "c": 0.121}}}, "ground_state": {"method": "r²SCAN", "program": "dft", "energy_above_hull_meV_per_atom": 88, "magnetic_order": "ferromagnetic", "kind_of_order_is_decided_in_this_method": false}, "notes_on_the_results": {"notes": ["The zone's boundary is listed only where a wave doubles the cell. The softest mode there has 39% of its kinetic energy on Cu, 35% on F and 26% on Rh, and moves the atoms mostly along a.", "It's calculated as a metal, without LO–TO splitting, so if the real crystal has a gap, the top of each band of modes may be too low.", "The forces are those of its calculated ferromagnetic order at 0 K.", "The remaining notes are on the crystal's structure and ground state.", "The magnetic order is undecided, since the lowest states are too close to rank with confidence."]}, "run_times": {"this_property": ["r²SCAN single point, 83 runs (spin-polarised): from 26 s (18 atoms, 192 k-points) to 6.6 min (36 atoms, 192 k-points) on 16 vCPUs, summing to 3.9 h.", "phonopy, phonon spectrum and thermal properties from given force constants (18 atoms): 2 s on 4 vCPUs (AMD EPYC).", "phonopy, phonon density of states from given force constants (18 atoms): 1 s on 4 vCPUs (AMD EPYC).", "phonopy, phonon dispersion from given force constants (18 atoms): 1 s on 4 vCPUs (AMD EPYC).", "Together these used 62 vCPU-hours."]}}